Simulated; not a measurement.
{"formula": "SrPd4Si4", "space_group": "I4/m", "property": "plasma frequency and Fermi velocity", "method": {"name": "r²SCAN", "program": "The DFT code and BoltzTraP2 26.3.1", "known_error": "In our tests on 28 metals, its plasma frequencies missed the measured ones by 13% in the median and were mostly too high, most of all in the magnets Fe and FeSn, at 1.7 and 2.6 times the measured."}, "notes": ["The sums over the Fermi surface are at 300 K, without spin–orbit coupling. The plasma frequency is Drude's, unscreened. All electrons are taken to have one mean free path λ, which isn't calculated. Correlations that make electrons heavier are left out."], "caution": "Some of these results are doubtful; see the notes after them.", "values": {"plasma_frequency_eV": 2.44, "rms_fermi_velocity_1e5_m_per_s": 5.17, "resistivity_times_mean_free_path_1e-16_ohm_m2": 47.8, "lowest_plasma_frequency_eV": 2.12, "highest_plasma_frequency_eV": 2.98, "resistivity_times_mean_free_path_along_best_axis_1e-16_ohm_m2": 34.3, "resistivity_times_mean_free_path_along_worst_axis_1e-16_ohm_m2": 59.6}, "structure": {"cell": {"a": 8.35, "c": 4.597}, "sites": [["Sr", "2a", 0, 0, 0], ["Pd", "8h", 0.19, 0.3331, 0], ["Si", "8h", 0.1119, 0.6134, 0]], "relaxed_in": "r²SCAN", "starting_structure": "a calculated one from the Alexandria database"}, "ground_state": {"method": "r²SCAN", "program": "dft", "energy_above_hull_meV_per_atom": 14, "magnetic_order": "none"}, "notes_on_the_results": {"notes": ["The plasma frequency is 2.12 eV in the ab plane and 2.98 along c, with a root mean square of 2.44. On their own k-mesh, these sums have 0.15 states per eV and atom at the Fermi level.", "The resistivity times λ is 59.6 × 10⁻¹⁶ Ω m² in the ab plane and 34.3 along c, with a harmonic mean of 47.8.", "A check of the slopes at some points suggests that the interpolation makes the plasma frequency about 4% too low."]}, "run_times": {"this_property": ["r²SCAN single point with band energies (9 atoms, 320 k-points, bands at 75 k-points): 17 s on 4 vCPUs (AMD EPYC).", "r²SCAN single point with band energies, 19 runs (9 atoms, 320 k-points): from 8 s (bands at 181 k-points) to 32 s (bands at 1,463 k-points) on 16 vCPUs (AMD EPYC), summing to 7.3 min.", "BoltzTraP2, band interpolation and Boltzmann transport, 4 runs (9 atoms, 3 bands): from 4 s (75 irreducible k-points) to 9 s (1,352 irreducible k-points) on 4 vCPUs, summing to 21 s.", "BoltzTraP2, band interpolation and Boltzmann transport, 2 runs (9 atoms, 3 bands): 50 s (4,209 irreducible k-points) and 7.8 min (11,706 irreducible k-points) on 32 vCPUs (Intel Xeon).", "Together these used 6.6 vCPU-hours."]}}